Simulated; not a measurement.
{"case": "Sb in place of Si at the interface of MoSi₂(110) on Si(111)", "method": "The results below are calculated by density functional theory, and not measured. Each follows the name of its functional. The learned potential PET-MAD relaxed 221 starting structures. From its lowest and displacements of the best, r²SCAN in our DFT code (PAW, 500 eV, Gaussian smearing of 0.1 eV) relaxed 30 to 0.02 eV/Å on a shifted 3×3 k-mesh, and gave the listed sites' values on 6×6. The slab has a dipole correction. Its two ends are held, at the distance that PET-MAD's relaxation or else the clean cell gave, unless r²SCAN's stress across it was over 0.3 GPa and so reset that. HSE06, also in our DFT code, ran on the whole cell at r²SCAN's structures. Its value is its difference from r²SCAN on 4×4, added to r²SCAN's. Taking that on 3×3 instead moves the energies and shifts that are given by up to 0.01 eV. For 4 of HSE06's sites our DFT code warned that a state with a gap or unpaired electrons might lie lower, which wasn't pursued. Band edges are the bulk crystal's in the same functional, placed in the cell by the potential at its atoms. For the lower density, only each region's lowest site, and any undistorted rival of a distorted one, were relaxed again by r²SCAN in a wider cell, with spin where they had it and values on 3×3. The meshes leave a change of under about 0.03 eV between the densities unresolved. A site has spin only where a moment is given. Nothing has spin–orbit coupling.", "check_against_measurements": "This method failed its check against measurements: r²SCAN missed 14 segregation and partition energies at silicides and germanides by 0.46 eV (root mean square), against 0.28 eV for guessing zero, though nearly all of those rest on one study each and about half weren't at equilibrium. Its shifts at the lowest site missed 22 measured changes in the effective barrier, mostly at unknown densities of dopant, by 0.26 eV, against 0.29 eV for guessing no change, and had the right sign for only 11 of the 15 that were 0.1 eV or more. No measurement tested the segregation energy from the semiconductor's interior, which site is lowest, the barriers themselves, or any value in HSE06 or at the lower density.", "numerical_checks": "In 24 cases at contacts, r²SCAN single points in VASP came within 0.08 eV of our DFT code's for one segregation energy each and any shift, and a finer k-mesh moved those by up to 0.04 eV. A longer search found no lower site for that energy but for a form of Se in Si that only a dense sheet can take. A slab thinner by a fifth moved four dopants' energies at one contact by up to 0.07 eV from the semiconductor's interior and 0.13 eV from the metal's.", "limits": "This is one ordered interface at 0 K, with one dopant atom in each cell. It has no steps, dislocations, vacancies, clusters or second phases, which can dominate a real sample, and nothing tests whether so much of the dopant would dissolve.", "interface": "Calculated figures here are r²SCAN's, unless another method is named. MoSi₂ (C11b, space group I4/mmm, with a = 3.20 and c = 7.82 Å before straining) is laid with its (110) face on Si(111), and its [0 0 1] direction along the semiconductor's [1 −1 0]. The semiconductor has r²SCAN's own lattice, and the contact is strained to fit it, by −1.5% along that direction and −1.8% across it. That leaves it under a mean compression of 7.0 GPa, which a relaxed film lacks. That stress raises a dopant's energy inside the contact by about 0.22 eV for each 5 Å³ that it adds, and does the opposite for one that shrinks the crystal. This orientation was picked because it fits a small cell, and needn't be the one in which a real film grows. The Si ends in a plane of 4 Si. The next plane has 4 Si, and the one over it 6 Si and 3 Mo. At the interface, 4 Si lie off the contact's own sites, and are counted with it. The bonds from the semiconductor to the contact, up to 1.2 times the sum of the covalent radii, are 4 Si–Si of 2.34 to 2.37 Å. The slab has 29 Å of the semiconductor under 16 Å of the contact. The contact's far face is held on the strained crystal's sites, and is bare. Hydrogen closes every bond of the semiconductor's far face. The learned potential PET-MAD searched over where each crystal ends and how the two lie, with single atoms of Mo and Si added or removed, and r²SCAN relaxed 8 of its lowest structures. The lowest of those was taken. Short anneals with that potential then found no lower arrangement of the same atoms, and in r²SCAN another is only 0.05 eV higher. The search may have missed a lower structure, and kept only abrupt ones, so any mixing or further reaction of the two crystals is left out. The structure wasn't compared with a measured one.", "definitions": "The segregation energy is that of the cell with Sb on the lowest site found at the interface, less that with it on the lowest found in one side's interior, both in place of Si. It is negative where the dopant prefers the interface, which reaches from about 4.5 Å under the boundary to 4.2 Å over it. The boundary is the height at which Si, below, meets MoSi₂. The energies in sites count from that lowest site at the interface. Every cell is neutral and has one dopant, so in an interior too the dopants form a sheet. Its carriers can pass to the other side, 1 to 2 nm away, so that reference isn't a bulk crystal's at a set Fermi level. The shift is the doped cell's barrier for electrons less the clean cell's, from the electrostatic potential at the deep atoms of each side, so that it includes any band bending in the first 1 to 2 nm. The barrier for holes changes by as much the other way. A barrier lies between the Fermi level and a band edge of bulk Si, and is negative where the Fermi level is in that band. Sb was also tried in place of Mo or as an interstitial, with DFT only where the potential put that near the lowest. Sites that replace different atoms are compared at the chemical potentials that the crystals Si and MoSi₂ set.", "warnings": ["Some of these results are doubtful; see the notes after them."], "dopant_density_in_1e14_per_cm2": 1.95, "segregation_energy_eV": {"from the interior of Si": {"r2SCAN": -0.88, "HSE06": -0.93}, "from the interior of MoSi₂": {"r2SCAN": -2.47, "HSE06": -2.4}}, "electron_barrier_shift_eV": {"r2SCAN": -0.18, "HSE06": -0.25}, "lowest_site_at_the_interface": {"relaxed_in": "r2SCAN", "place": "the first atomic layer of MoSi₂", "sort": "in place of Si", "height_over_the_boundary_A": 0.8, "neighbours": "3 Si at 2.53 to 2.85 Å and 1 Mo at 2.67 Å", "replaces_atom": 78}, "partition_energy_eV": {"inside MoSi₂ less inside Si": {"r2SCAN": 1.59, "HSE06": 1.46}}, "barriers_eV": {"r2SCAN": {"clean": {"for electrons": 0.31, "for holes": 0.47}, "doped": {"for electrons": 0.13, "for holes": 0.65}}, "HSE06": {"clean": {"for electrons": 0.44, "for holes": 0.71}, "doped": {"for electrons": 0.19, "for holes": 0.96}}}, "at_a_lower_density_in_r2SCAN": {"dopant_density_in_1e14_per_cm2": 0.49, "segregation_energy_eV": {"from the interior of Si": -0.78, "from the interior of MoSi₂": -2.37}, "electron_barrier_shift_eV": -0.06, "neighbours_at_the_interface": "3 Si at 2.51 to 2.80 Å and 1 Mo at 2.65 Å"}, "sites": [{"relaxed_in": "r2SCAN", "place": "the interior of Si", "sort": "in place of Si", "height_over_the_boundary_A": -14.5, "neighbours": "4 Si at 2.55 to 2.58 Å", "replaces_atom": 36, "counts_as_the_interface": false, "energy_eV": {"r2SCAN": 0.88, "HSE06": 0.93}, "raises_the_upper_ends_levels_against_the_lowers_by_eV": {"r2SCAN": 0.36}}, {"relaxed_in": "r2SCAN", "place": "the sixth atomic layer of Si", "sort": "in place of Si", "height_over_the_boundary_A": -8.2, "neighbours": "4 Si at 2.56 to 2.58 Å", "replaces_atom": 49, "counts_as_the_interface": false, "energy_eV": {"r2SCAN": 0.83}, "raises_the_upper_ends_levels_against_the_lowers_by_eV": {"r2SCAN": 0.3}}, {"relaxed_in": "r2SCAN", "place": "the third atomic layer of Si", "sort": "in place of Si", "height_over_the_boundary_A": -4.2, "neighbours": "4 Si at 2.55 to 2.60 Å", "replaces_atom": 75, "counts_as_the_interface": true, "energy_eV": {"r2SCAN": 0.72, "HSE06": 0.76}, "electron_barrier_shift_eV": {"r2SCAN": -0.28, "HSE06": -0.39}}, {"relaxed_in": "r2SCAN", "place": "the first atomic layer of Si", "sort": "in place of Si", "height_over_the_boundary_A": -1.0, "neighbours": "4 Si at 2.55 to 2.68 Å", "replaces_atom": 77, "counts_as_the_interface": true, "energy_eV": {"r2SCAN": 0.41}, "electron_barrier_shift_eV": {"r2SCAN": -0.28}}, {"relaxed_in": "r2SCAN", "place": "the first atomic layer of MoSi₂", "sort": "in place of Si", "height_over_the_boundary_A": 0.8, "neighbours": "3 Si at 2.53 to 2.85 Å and 1 Mo at 2.67 Å", "replaces_atom": 78, "counts_as_the_interface": true, "energy_eV": {"r2SCAN": 0.0, "HSE06": 0.0}, "electron_barrier_shift_eV": {"r2SCAN": -0.18, "HSE06": -0.25}}, {"relaxed_in": "r2SCAN", "place": "the first atomic layer of MoSi₂", "sort": "in place of Si", "height_over_the_boundary_A": 0.8, "neighbours": "1 Si at 2.51 Å and 1 Mo at 2.65 Å", "replaces_atom": 78, "moved_off_that_site_A": 1.1, "counts_as_the_interface": true, "energy_eV": {"r2SCAN": 0.13, "HSE06": 0.13}, "electron_barrier_shift_eV": {"r2SCAN": -0.2, "HSE06": -0.26}}, {"relaxed_in": "r2SCAN", "place": "the first atomic layer of MoSi₂", "sort": "in place of Si", "height_over_the_boundary_A": 1.0, "neighbours": "4 Si at 2.56 to 2.78 Å and 2 Mo at 2.94 to 3.04 Å", "replaces_atom": 83, "counts_as_the_interface": true, "energy_eV": {"r2SCAN": 0.25}, "electron_barrier_shift_eV": {"r2SCAN": -0.24}}, {"relaxed_in": "r2SCAN", "place": "the first atomic layer of MoSi₂", "sort": "in place of Si", "height_over_the_boundary_A": 1.0, "neighbours": "3 Si at 2.54 to 2.55 Å and 2 Mo at 2.93 to 3.06 Å", "replaces_atom": 73, "counts_as_the_interface": true, "energy_eV": {"r2SCAN": 0.23}, "electron_barrier_shift_eV": {"r2SCAN": -0.21}}, {"relaxed_in": "r2SCAN", "place": "the interior of MoSi₂", "sort": "in place of Si", "height_over_the_boundary_A": 7.6, "neighbours": "5 Mo at 2.59 to 2.69 Å and 5 Si at 2.63 to 2.78 Å", "replaces_atom": 105, "counts_as_the_interface": false, "energy_eV": {"r2SCAN": 2.47, "HSE06": 2.4}, "raises_the_upper_ends_levels_against_the_lowers_by_eV": {"r2SCAN": 0.11}}, {"relaxed_in": "r2SCAN", "place": "the interior of MoSi₂", "sort": "in place of Si", "height_over_the_boundary_A": 9.9, "neighbours": "5 Mo at 2.60 to 2.68 Å and 5 Si at 2.64 to 2.75 Å", "replaces_atom": 129, "counts_as_the_interface": false, "energy_eV": {"r2SCAN": 2.51}}], "change_in_an_electrons_potential_energy": {"about": "In r²SCAN, with the dopant on that lowest site: the median over the other atoms in slices of 4 Å, against the deep atoms of Si.", "height_over_the_boundary_A": [-30, -27, -23, -18, -14, -10, -6, -2, 3, 6, 10, 13, 17], "eV": [0.0, 0.0, 0.0, 0.0, 0.0, 0.0, -0.02, -0.07, -0.01, 0.1, 0.15, 0.19, 0.2]}, "structures": {"about": "Cartesian positions in Å, both relaxed in r²SCAN. The doped one has the lowest site at the interface, and began from PET-MAD's relaxed structure. Atoms count from 1.", "cell": [[7.6993, 0.0, 0.0], [-3.8496, 6.6678, 0.0], [0.0, 0.0, 61.3805]], "boundary_z": 38.17, "held_atoms": [1, 2, 8, 9, 15, 16, 22, 23, 29, 30, 31, 32, 122, 123, 124, 125, 126, 127, 134, 135, 136, 137, 138, 139, 146, 147, 148, 149, 150, 151], "clean": ["Si -1.913 3.330 7.995", "Si 0.012 4.442 8.755", "Si 0.013 4.442 11.109", "Si 1.937 5.554 11.895", "Si 1.938 5.554 14.252", "Si -3.837 6.665 15.038", "Si -3.837 6.665 17.395", "Si -3.837 6.664 7.995", "Si 1.937 1.108 8.755", "Si 1.938 1.108 11.109", "Si 3.862 2.220 11.895", "Si 3.862 2.220 14.252", "Si -1.913 3.331 15.038", "Si -1.912 3.331 17.395", "Si 1.937 3.331 7.995", "Si 3.862 4.442 8.755", "Si 3.862 4.442 11.109", "Si -1.912 5.553 11.896", "Si -1.912 5.554 14.252", "Si 0.012 6.665 15.037", "Si 0.013 6.665 17.394", "Si 0.012 6.664 7.995", "Si 5.787 1.108 8.755", "Si 5.787 1.108 11.109", "Si 0.012 2.220 11.896", "Si 0.013 2.220 14.252", "Si 1.937 3.331 15.037", "Si 1.938 3.332 17.394", "H -1.912 3.331 6.500", "H -3.838 6.665 6.500", "H 1.937 3.331 6.500", "H 0.012 6.664 6.500", "Si 1.937 1.109 18.180", "Si 1.937 1.109 20.537", "Si 3.861 2.221 21.324", "Si 3.861 2.221 23.682", "Si -1.913 3.333 24.465", "Si -1.913 3.332 26.822", "Si 0.010 4.443 27.612", "Si 0.007 4.442 29.970", "Si 1.933 5.554 30.750", "Si 0.013 4.443 18.180", "Si 0.013 4.444 20.537", "Si 1.937 5.555 21.326", "Si 1.937 5.555 23.684", "Si -3.836 6.668 24.465", "Si -3.834 6.669 26.821", "Si 1.937 1.111 27.620", "Si 1.939 1.112 29.983", "Si 3.874 2.230 30.744", "Si 5.786 1.109 18.181", "Si 5.787 1.109 20.539", "Si 0.012 2.221 21.322", "Si 0.012 2.222 23.679", "Si 1.936 3.332 24.469", "Si 1.935 3.332 26.827", "Si 3.861 4.447 27.604", "Si 3.860 4.449 29.958", "Si -1.918 5.552 30.759", "Si 3.862 4.443 18.181", "Si 3.862 4.443 20.538", "Si -1.912 5.555 21.322", "Si -1.912 5.555 23.679", "Si 0.010 6.666 24.469", "Si 0.010 6.666 26.826", "Si 5.788 1.109 27.604", "Si 5.788 1.107 29.958", "Si 0.004 2.220 30.759", "Si 1.926 5.549 33.108", "Si 3.847 6.659 33.900", "Si 3.828 6.648 36.260", "Si 1.901 1.090 37.035", "Si 1.814 1.041 39.370", "Si 3.888 2.237 33.097", "Si -1.900 3.342 33.954", "Si -1.870 3.360 36.341", "Si 0.089 4.489 37.022", "Si 0.839 4.923 39.224", "Si -1.922 5.551 33.118", "Si 3.850 0.017 33.863", "Si 3.852 0.022 36.209", "Si 5.766 1.119 37.038", "Si 5.551 0.653 39.332", "Si 0.002 2.217 33.118", "Si 1.945 3.314 33.862", "Si 1.949 3.313 36.208", "Si 3.854 4.425 37.037", "Si 3.348 4.470 39.333", "Mo 3.651 2.101 41.125", "Si 0.976 6.480 41.372", "Si 2.255 4.263 41.372", "Mo 5.531 3.187 43.516", "Si 6.825 0.958 43.441", "Si 4.248 5.422 43.442", "Mo -0.229 4.306 45.781", "Si 1.061 2.067 45.776", "Si -1.523 6.543 45.776", "Mo -0.219 4.312 41.411", "Si 0.972 2.150 41.175", "Si -1.497 6.425 41.176", "Mo 1.708 5.424 43.544", "Si 3.007 3.172 43.493", "Si 4.256 1.008 43.493", "Mo 3.632 6.535 45.767", "Si 4.909 4.299 45.766", "Si 6.182 2.091 45.766", "Mo 3.594 6.514 41.117", "Si 4.988 4.286 41.163", "Si 6.212 2.166 41.162", "Mo 1.692 0.970 43.429", "Si -0.880 5.413 43.540", "Si 0.402 3.188 43.540", "Mo 3.610 2.077 45.772", "Si 1.062 6.522 45.786", "Si 2.334 4.316 45.786", "Mo 1.698 5.418 48.053", "Si 2.986 3.185 48.056", "Si 4.257 0.983 48.056", "Mo 3.622 6.529 50.330", "Si 4.912 4.296 50.329", "Si 6.182 2.094 50.328", "Mo 1.698 0.973 52.604", "Si -0.863 5.409 52.604", "Si 0.409 3.205 52.604", "Mo 3.623 2.084 54.880", "Si 1.062 6.520 54.880", "Si 2.334 4.316 54.880", "Mo 1.697 0.973 48.056", "Si -0.865 5.408 48.056", "Si 0.407 3.204 48.056", "Mo 3.623 2.084 50.331", "Si 1.063 6.519 50.331", "Si 2.333 4.317 50.331", "Mo 5.548 3.196 52.604", "Si 6.837 0.963 52.604", "Si 4.259 5.428 52.604", "Mo -0.227 4.307 54.880", "Si 1.062 2.075 54.880", "Si -1.516 6.539 54.880", "Mo 5.544 3.194 48.049", "Si 6.837 0.962 48.048", "Si 4.257 5.429 48.048", "Mo -0.227 4.307 50.329", "Si 1.062 2.073 50.331", "Si -1.517 6.540 50.331", "Mo 1.698 5.418 52.604", "Si 2.987 3.186 52.604", "Si 4.259 0.983 52.604", "Mo 3.623 6.529 54.880", "Si 4.912 4.297 54.880", "Si 6.184 2.094 54.880"], "doped": ["Si -1.913 3.330 7.825", "Si 0.012 4.442 8.585", "Si 0.002 4.436 10.940", "Si 1.926 5.547 11.728", "Si 1.918 5.543 14.085", "Si -3.858 6.653 14.873", "Si -3.866 6.649 17.231", "Si -3.837 6.664 7.825", "Si 1.937 1.108 8.585", "Si 1.927 1.102 10.940", "Si 3.850 2.213 11.727", "Si 3.843 2.209 14.084", "Si -1.934 3.319 14.871", "Si -1.942 3.315 17.229", "Si 1.937 3.331 7.825", "Si 3.862 4.442 8.585", "Si 3.852 4.436 10.940", "Si -1.924 5.547 11.728", "Si -1.932 5.543 14.085", "Si -0.009 6.654 14.871", "Si -0.017 6.649 17.229", "Si 0.012 6.664 7.825", "Si 5.787 1.108 8.585", "Si 5.777 1.102 10.940", "Si 0.001 2.213 11.728", "Si -0.007 2.208 14.085", "Si 1.916 3.319 14.871", "Si 1.908 3.315 17.229", "H -1.912 3.331 6.330", "H -3.838 6.665 6.330", "H 1.937 3.331 6.330", "H 0.012 6.664 6.330", "Si 1.907 1.092 18.017", "Si 1.899 1.087 20.375", "Si 3.821 2.198 21.165", "Si 3.813 2.193 23.525", "Si -1.962 3.304 24.308", "Si -1.970 3.300 26.668", "Si -0.050 4.409 27.468", "Si -0.060 4.403 29.833", "Si 1.870 5.517 30.610", "Si -0.018 4.426 18.014", "Si -0.026 4.421 20.371", "Si 1.895 5.531 21.160", "Si 1.887 5.526 23.518", "Si -3.887 6.638 24.294", "Si -3.895 6.633 26.647", "Si 1.872 1.073 27.449", "Si 1.862 1.067 29.807", "Si 3.798 2.185 30.543", "Si 5.756 1.092 18.017", "Si 5.747 1.087 20.375", "Si -0.028 2.199 21.159", "Si -0.037 2.195 23.516", "Si 1.884 3.304 24.310", "Si 1.875 3.300 26.669", "Si 3.800 4.416 27.441", "Si 3.791 4.415 29.796", "Si -1.992 5.517 30.612", "Si 3.831 4.425 18.017", "Si 3.823 4.420 20.375", "Si -1.952 5.531 21.159", "Si -1.960 5.525 23.516", "Si -0.039 6.636 24.310", "Si -0.048 6.630 26.669", "Si 5.732 1.072 27.442", "Si 5.726 1.064 29.796", "Si -0.062 2.174 30.612", "Si 1.858 5.510 32.976", "Si 3.772 6.616 33.807", "Si 3.748 6.602 36.192", "Si 1.830 1.048 36.960", "Si 1.825 1.050 39.331", "Si 3.798 2.185 32.879", "Si -2.008 3.280 33.743", "Si -2.056 3.252 36.108", "Si -0.090 4.386 36.601", "Sb 0.686 4.837 38.961", "Si -2.005 5.515 32.977", "Si 3.774 -0.010 33.700", "Si 3.761 -0.001 36.048", "Si 5.671 1.061 36.966", "Si 5.469 0.828 39.332", "Si -0.072 2.163 32.978", "Si 1.884 3.261 33.700", "Si 1.886 3.245 36.049", "Si 3.759 4.371 36.966", "Si 3.459 4.316 39.332", "Mo 3.665 2.110 41.083", "Si 1.014 6.495 41.376", "Si 2.286 4.290 41.374", "Mo 5.545 3.195 43.500", "Si 6.839 0.966 43.438", "Si 4.261 5.431 43.438", "Mo -0.220 4.312 45.775", "Si 1.071 2.072 45.781", "Si -1.514 6.549 45.781", "Mo -0.207 4.321 41.420", "Si 1.002 2.151 41.177", "Si -1.482 6.454 41.179", "Mo 1.721 5.432 43.543", "Si 3.017 3.182 43.492", "Si 4.268 1.012 43.494", "Mo 3.643 6.542 45.760", "Si 4.918 4.305 45.766", "Si 6.192 2.097 45.766", "Mo 3.591 6.513 41.094", "Si 5.014 4.310 41.164", "Si 6.242 2.177 41.168", "Mo 1.706 0.979 43.415", "Si -0.869 5.424 43.546", "Si 0.418 3.194 43.546", "Mo 3.620 2.083 45.766", "Si 1.071 6.529 45.786", "Si 2.346 4.321 45.786", "Mo 1.705 5.423 48.050", "Si 2.993 3.189 48.057", "Si 4.264 0.987 48.057", "Mo 3.626 6.531 50.328", "Si 4.915 4.298 50.329", "Si 6.186 2.097 50.329", "Mo 1.698 0.973 52.604", "Si -0.863 5.409 52.604", "Si 0.409 3.205 52.604", "Mo 3.623 2.084 54.881", "Si 1.062 6.520 54.881", "Si 2.334 4.316 54.881", "Mo 1.705 0.977 48.055", "Si -0.858 5.413 48.057", "Si 0.414 3.208 48.057", "Mo 3.626 2.086 50.330", "Si 1.066 6.521 50.331", "Si 2.337 4.320 50.331", "Mo 5.548 3.196 52.604", "Si 6.837 0.963 52.604", "Si 4.259 5.428 52.604", "Mo -0.227 4.307 54.881", "Si 1.062 2.075 54.881", "Si -1.516 6.539 54.881", "Mo 5.551 3.198 48.045", "Si 6.844 0.967 48.048", "Si 4.265 5.433 48.048", "Mo -0.224 4.309 50.327", "Si 1.066 2.075 50.332", "Si -1.514 6.542 50.332", "Mo 1.698 5.418 52.604", "Si 2.987 3.186 52.604", "Si 4.259 0.983 52.604", "Mo 3.623 6.529 54.881", "Si 4.912 4.297 54.881", "Si 6.184 2.094 54.881"]}, "notes_on_the_results": {"warnings": ["On some of the other sites r²SCAN's Fermi level reaches a band edge, which limits their shifts.", "In r²SCAN the fit leaves MoSi₂ under a mean pressure of 7.0 GPa, which can move a misfitting dopant's energy there by tenths of an eV from a relaxed film's."]}, "run_times": ["r²SCAN relaxation in our DFT code, 31 runs (151 to 152 atoms): 146 to 297 s each on 16 vCPUs (AMD EPYC).", "search of the dopant's sites with the learned potential PET-MAD (151 atoms): 496 s on 16 vCPUs (AMD EPYC).", "r²SCAN single point in our DFT code, 27 runs (2 to 151 atoms): 3 to 1,113 s each on 16 vCPUs (AMD EPYC).", "HSE06 single point in our DFT code, 12 runs (151 atoms): 223 to 497 s each on 32 vCPUs (AMD EPYC).", "r²SCAN relaxation in our DFT code, 4 runs (604 atoms): 758 to 2,436 s each on 60 vCPUs (AMD EPYC, Intel Xeon).", "r²SCAN single point in our DFT code, 4 runs (604 atoms): 252 to 950 s each on 60 vCPUs (AMD EPYC, Intel Xeon).", "r²SCAN band edges of a bulk crystal in our DFT code, 2 runs (2 atoms): 5 s each on 16 vCPUs (AMD EPYC).", "HSE06 band edges of a bulk crystal in our DFT code (2 atoms): 7 s on 16 vCPUs (AMD EPYC)."]}